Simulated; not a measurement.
{"material": "amorphous Hf₈₀Sr₁₁Si₉ oxynitride with 17% N", "family": "amorphous high-κ oxides", "design": {"base": "Hf", "second": "Si", "second_percent": 9, "third": "Sr", "third_percent": 11, "fourth": null, "fourth_percent": 0, "nitrogen": 17}, "nominal_atomic_percent": {"Hf": 29.18, "N": 10.8, "O": 52.73, "Si": 3.28, "Sr": 4.01}, "method": "One cell of this glass, which learned potentials quenched from the melt and DFT then relaxed. One cell's values scatter about the glass's. Springs kept the hot anions from pairing. So fast a quench leaves more disorder than a real glass has, and the composition may really crystallise or unmix. VASP then calculated the cells in r²SCAN+rVV10 at one k-point, without spin. A cell counts as relaxed if no force is over 0.15 eV/Å. A learned potential proposes how the ions follow a strain or a field, and directions in which it slides are pinned. That can leave one cell's modulus a fifth too high. The moduli are Voigt's averages, an upper bound. Neighbours are counted within 1.32 times the cation's usual distance to its three nearest anions, and their means are over the cations. The mean bond length averages each kind of bond's median. The formation energy is from the elements' crystals and molecules, whose runs had their own cutoff and k-meshes, with no correction. The electrons' responses are plain r²SCAN's. The spectrum is of independent electrons on a finer mesh, with the empty bands raised by HSE06's shift. Tauc's line is fitted where α is 30,000 to 200,000 per cm, and no gap is given where it ends well below the cells' lowest transitions. The index is at 633 nm, from ε∞ in a finite field, with that spectrum's dispersion.", "check_against_measurements": {"summary": "Against measurements on dense films and bulk glasses of oxides and oxynitrides, this method's mean error, and its root-mean-square error in a change, were: density 1% low and 5% (45 cases); Young's modulus 18% low and 21% (29 cases); index 1% high and 3% (34 cases); dielectric constant κ 3% low and 37% (76 cases); Tauc gap 13% low and 23% (31 cases, and 1 with no value). Over amorphous materials of all sorts, they were 1% high and 2% for 50 bond lengths, and 1% high and 13% for 53 coordination numbers. No formation energy or thermal conductivity was compared.", "properties": {"density": {"bar": "met", "least_change_taken_as_resolved": "12%"}, "Young's modulus": {"bar": "missed, with an error in a change of 21% (23% among films), against a bar of 11% and 64% for predicting no change", "least_change_taken_as_resolved": "26%"}, "refractive index": {"bar": "missed, with an error in a change of 4.1% among films, against a bar of 3.5% and 19% for predicting no change", "least_change_taken_as_resolved": "7%"}, "dielectric constant κ": {"bar": "missed, with an error in a change of 37% (45% among films), against a bar of 15% and 90% for predicting no change", "least_change_taken_as_resolved": "57%"}, "Tauc gap": {"bar": "missed, with an error in a change of 23%, against a bar of 9% and 39% for predicting no change", "least_change_taken_as_resolved": "26%"}, "mean bond length": {"bar": "missed, with an error in a change of 2.7% among films, against a bar of 2% and 22% for predicting no change", "least_change_taken_as_resolved": "4%"}, "mean coordination number": {"bar": "missed, with an error in a change of 13% (15% among films), against a bar of 10% and 69% for predicting no change", "least_change_taken_as_resolved": "17%"}}}, "atoms_in_the_cell": {"Hf": 30, "N": 12, "O": 54, "Si": 4, "Sr": 4}, "density_g_per_cm3": 8.125, "youngs_modulus_gpa": 119.027, "mean_coordination": 5.816, "mean_bond_length_angstrom": 2.134, "formation_energy_ev_per_atom": -3.206, "static_dielectric_constant": 18.09, "refractive_index": 2.1, "tauc_gap_ev": 4.082, "bulk_modulus_gpa": 112.631, "shear_modulus_gpa": 44.954, "electronic_dielectric_constant": 4.233, "hse06_gap_between_levels_at_gamma_ev": 3.599, "failures": [], "structure_from_the_learned_potential": {"cubic_cell_side_angstrom": 11.217, "positions_angstrom": {"Hf": [[5.439, 8.653, 10.846], [8.169, 9.476, 9.553], [7.434, 6.375, 1.118], [6.268, 9.127, 2.864], [2.08, 2.577, 8.826], [9.232, 4.386, 6.776], [1.353, 10.302, 7.856], [0.267, 1.799, 5.594], [6.35, 10.154, 6.0], [10.47, 5.795, 1.953], [11.181, 10.849, 3.343], [7.04, 1.095, 8.58], [4.278, 8.301, 7.75], [4.105, 11.119, 9.563], [8.32, 1.472, 5.62], [9.786, 9.787, 6.551], [1.549, 0.582, 0.415], [4.296, 1.549, 6.603], [2.753, 2.039, 3.111], [9.042, 11.099, 0.783], [0.416, 3.545, 0.194], [6.465, 6.791, 5.838], [3.936, 4.882, 6.164], [2.8, 9.305, 2.068], [10.058, 1.566, 8.931], [4.372, 6.392, 2.668], [8.979, 3.285, 3.137], [5.51, 3.835, 3.636], [2.964, 10.085, 5.001], [6.641, 1.081, 2.688]], "N": [[1.471, 9.545, 3.702], [5.621, 7.651, 1.514], [7.18, 2.597, 4.013], [8.577, 0.446, 9.947], [3.318, 4.276, 3.117], [10.01, 0.263, 5.093], [9.763, 3.044, 5.067], [9.764, 9.464, 10.923], [6.056, 10.259, 9.489], [5.227, 5.806, 4.529], [4.323, 9.373, 3.509], [8.667, 2.224, 7.534]], "O": [[7.982, 10.768, 7.039], [1.086, 9.623, 0.901], [2.912, 8.482, 6.28], [5.677, 5.007, 1.896], [9.302, 6.517, 0.516], [4.841, 6.292, 7.182], [9.446, 9.955, 2.63], [2.718, 0.264, 2.031], [8.996, 8.575, 8.047], [2.146, 4.089, 10.124], [7.924, 5.541, 5.872], [5.063, 1.504, 8.648], [6.877, 10.976, 4.174], [7.292, 4.823, 11.047], [3.071, 9.57, 8.763], [0.63, 5.278, 3.482], [3.611, 0.948, 4.708], [7.338, 7.934, 10.617], [8.357, 4.88, 8.61], [6.188, 8.443, 7.169], [0.44, 2.52, 7.59], [10.663, 11.184, 7.865], [1.479, 0.035, 6.046], [3.365, 3.389, 7.476], [0.923, 10.626, 9.932], [10.453, 3.663, 1.809], [1.779, 3.174, 4.872], [6.995, 2.773, 9.755], [1.711, 2.511, 1.324], [8.487, 5.155, 2.652], [2.803, 7.266, 1.795], [10.872, 0.535, 1.353], [9.437, 8.609, 4.92], [4.496, 10.516, 6.61], [3.9, 9.918, 0.17], [6.673, 8.486, 4.77], [6.298, 1.141, 6.445], [4.445, 7.46, 9.646], [0.704, 8.006, 9.946], [0.862, 1.358, 3.663], [0.54, 1.899, 10.163], [4.972, 2.183, 2.325], [6.955, 10.556, 1.49], [10.657, 5.598, 7.035], [0.488, 5.508, 0.412], [9.642, 3.375, 10.253], [4.863, 3.232, 5.481], [8.339, 1.678, 1.81], [2.352, 5.655, 5.32], [3.146, 1.415, 10.542], [10.587, 7.54, 2.94], [0.287, 8.881, 6.997], [7.972, 7.855, 2.655], [2.771, 0.792, 8.047]], "Si": [[0.22, 9.312, 10.734], [9.328, 8.458, 3.3], [1.939, 4.614, 4.089], [8.105, 3.966, 9.924]], "Sr": [[0.497, 7.201, 5.282], [10.025, 6.668, 9.269], [2.375, 6.544, 10.669], [4.992, 3.341, 11.171]]}}, "structure_relaxed_by_dft": {"cubic_cell_side_angstrom": 11.187, "positions_angstrom": {"Hf": [[5.428, 8.645, 10.841], [8.15, 9.442, 9.5], [7.383, 6.364, 1.118], [6.246, 9.1, 2.865], [2.092, 2.568, 8.809], [9.227, 4.364, 6.767], [1.345, 10.27, 7.848], [0.29, 1.79, 5.588], [6.337, 10.122, 5.986], [10.426, 5.781, 1.934], [11.156, 10.824, 3.322], [7.003, 1.096, 8.562], [4.289, 8.293, 7.733], [4.076, 11.094, 9.535], [8.306, 1.453, 5.604], [9.772, 9.745, 6.535], [1.54, 0.592, 0.42], [4.284, 1.555, 6.579], [2.755, 2.042, 3.101], [9.006, 11.072, 0.771], [0.428, 3.553, 0.184], [6.462, 6.771, 5.853], [3.928, 4.875, 6.147], [2.789, 9.278, 2.058], [10.035, 1.567, 8.914], [4.326, 6.352, 2.688], [8.973, 3.26, 3.115], [5.542, 3.834, 3.636], [2.959, 10.041, 4.998], [6.61, 1.068, 2.672]], "N": [[1.464, 9.506, 3.7], [5.586, 7.633, 1.516], [7.171, 2.571, 3.996], [8.554, 0.438, 9.911], [3.306, 4.284, 3.085], [9.991, 0.246, 5.067], [9.734, 3.009, 5.063], [9.731, 9.43, 10.88], [6.034, 10.256, 9.468], [5.226, 5.777, 4.54], [4.301, 9.356, 3.5], [8.642, 2.214, 7.521]], "O": [[7.97, 10.723, 7.019], [1.067, 9.603, 0.906], [2.932, 8.422, 6.253], [5.647, 5.01, 1.883], [9.255, 6.513, 0.517], [4.84, 6.278, 7.173], [9.412, 9.925, 2.617], [2.702, 0.262, 2.031], [8.992, 8.513, 8.016], [2.188, 4.085, 10.115], [7.929, 5.524, 5.842], [5.022, 1.517, 8.612], [6.867, 10.936, 4.155], [7.258, 4.815, 11.019], [3.054, 9.528, 8.744], [0.601, 5.249, 3.475], [3.609, 0.933, 4.702], [7.311, 7.919, 10.575], [8.318, 4.864, 8.578], [6.21, 8.432, 7.171], [0.442, 2.512, 7.573], [10.638, 11.14, 7.848], [1.476, 0.032, 6.028], [3.35, 3.377, 7.435], [0.924, 10.621, 9.914], [10.43, 3.65, 1.785], [1.789, 3.171, 4.867], [6.96, 2.757, 9.74], [1.714, 2.514, 1.328], [8.465, 5.13, 2.651], [2.773, 7.243, 1.8], [10.83, 0.548, 1.342], [9.388, 8.579, 4.909], [4.484, 10.472, 6.62], [3.87, 9.914, 0.156], [6.621, 8.449, 4.764], [6.285, 1.135, 6.427], [4.448, 7.454, 9.627], [0.717, 8.012, 9.884], [0.868, 1.361, 3.651], [0.548, 1.911, 10.134], [4.954, 2.185, 2.328], [6.918, 10.524, 1.46], [10.673, 5.559, 7.053], [0.474, 5.518, 0.38], [9.611, 3.373, 10.224], [4.856, 3.222, 5.451], [8.322, 1.665, 1.811], [2.363, 5.665, 5.279], [3.134, 1.432, 10.51], [10.561, 7.517, 2.93], [0.307, 8.848, 6.953], [7.937, 7.82, 2.658], [2.741, 0.783, 8.023]], "Si": [[0.213, 9.296, 10.7], [9.297, 8.43, 3.286], [1.932, 4.607, 4.066], [8.067, 3.954, 9.9]], "Sr": [[0.493, 7.174, 5.255], [10.011, 6.631, 9.276], [2.38, 6.549, 10.636], [4.914, 3.349, 11.12]]}}, "run_times": ["melt and quench on the learned potential PET-MAD-S 1.6 (with VASP's single points, to correct its pressure), 6 runs (96 to 104 atoms): 7,044 to 15,306 s each on 4 vCPUs (AMD EPYC).", "r²SCAN+rVV10 relaxation in VASP, 6 runs (96 to 104 atoms): 285 to 1,349 s each on 16 vCPUs (AMD EPYC).", "r²SCAN response to a field in VASP, 4 runs (96 to 104 atoms): 1,632 to 2,970 s each on 16 vCPUs (AMD EPYC).", "r²SCAN+rVV10 force constants in VASP, 4 runs (96 to 104 atoms): 701 to 1,195 s each on 16 vCPUs (AMD EPYC).", "r²SCAN+rVV10 elastic constants in VASP, 6 runs (96 to 104 atoms): 929 to 2,679 s each on 16 vCPUs (AMD EPYC, Intel Xeon).", "HSE06 levels in VASP, 4 runs (96 to 104 atoms): 181 to 368 s each on 16 vCPUs (AMD EPYC).", "r²SCAN optical spectrum in VASP, 4 runs (96 to 104 atoms): 414 to 1,140 s each on 16 vCPUs (AMD EPYC, Intel Xeon)."]}